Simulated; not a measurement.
{"formula": "CaRh2Zn2B", "space_group": "P4/mmm", "property": "Bader charges", "method": {"name": "r²SCAN, with Bader's analysis of the density", "program": "our DFT code", "known_error": "In our tests on over 100 crystals, our DFT code's and VASP's mean charges of an element differed by 0.01 e in the median, and by about 0.3 e at most, in perchlorates, where our DFT code's match a calculation with all the electrons."}, "notes": ["A Bader charge is not an oxidation state: in a salt it's usually smaller, and in an alloy it also counts how the atoms share the space.", "Our own script averages the atoms' charges, and gives any maximum of the density on a bond between two like atoms of a non-metal or metalloid to those atoms.", "Electrons between the atoms, as in an electride, count as an atom's unless the density has a maximum there."], "structure": {"cell": {"a": 4.112, "c": 5.589}, "sites": [["Ca", "1a", 0, 0, 0], ["Rh", "2e", 0, 0.5, 0.5], ["Zn", "2h", 0.5, 0.5, 0.2217], ["B", "1b", 0, 0, 0.5]], "relaxed_in": "r²SCAN", "starting_structure": "a calculated one from the Alexandria database"}, "values": {"mean_charges_e": {"Ca": 1.42, "Rh": -0.58, "Zn": -0.05, "B": -0.18}, "mean_basin_volumes_Å3": {"Ca": 13.8, "Rh": 18.6, "Zn": 17.2, "B": 9.2}}, "ground_state": {"method": "r²SCAN", "program": "our DFT code", "energy_above_hull_meV_per_atom": 39, "magnetic_order": "none"}, "run_times": {"this_property": ["Our DFT code, r²SCAN single point with Bader charges (6 atoms, 864 k-points): 21 s on 4 vCPUs (AMD EPYC)."]}}